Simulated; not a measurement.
{"formula": "Dy2O3", "space_group": "Ia-3", "property": "point defect", "of": {"defect": "Ge on Dy's site", "site": ["Dy", "8a", 0, 0, 0]}, "method": {"name": "r²SCAN supercell at one k-point, searched from several starting structures in PBEsol, relaxed in VASP, given its energies by single points in our DFT code, corrected for its size, and set against HSE06's band edges, with VASP's changes of energy in a larger supercell of 160 atoms", "program": "VASP 6.6.1 for the supercells' structures, with our DFT code for their energies, our DFT code for the band edges and the permittivity, and pydefect 0.10.1 for the correction", "known_error": "Twenty donors' levels were 0.15 eV from measured ones on average, but the seven deeper than 0.1 eV were 0.4 off and the worst 1.4; formation energies were 0.5 eV off for Schottky and Frenkel pairs, nearly all in halides, and a like calculation of neutral oxygen vacancies was 0.8 eV off; those tests had no larger supercell. All those tests but the oxygen vacancies' had VASP's energies for the supercells, and not our DFT code's. The cells weren't relaxed again in our DFT code, which would usually change the energies only slightly."}, "notes": ["Aligned by the mean electrostatic potential, HSE06's valence-band top lies 0.71 eV below r²SCAN's, and its conduction-band bottom 0.25 eV above r²SCAN's, whose gap is 4.52 eV with the supercell's settings. The 4f electrons of Dy are held in the core, so any band edge, level or trapping that they would bring is left out. Unless it is said below, a deep level stays put while those edges move, so its depth changes by that edge's shift.", "Only the nearest neighbours are listed, so longer bonds may be left out. An element's sites are numbered in the order in which the structure lists them. HSE06 often makes so wide a gap too narrow, by a few tenths of an eV or, in the widest, by over 2 eV, so levels may lie further from one edge or both than is given, and one just inside the true gap may be missed. The edges' error also passes into the formation energies of charged states, and of those with a shallow or localised carrier.", "The remaining notes are on the crystal's structure and ground state.", "Dy is calculated as trivalent, with its 4f electrons held in the core, so their moment and levels are left out. Its PAW file is pslibrary's, regenerated with an added f projector that was set by agreement with VASP.", "The gap in r²SCAN is usually too narrow, but the 4f levels that are left out, above all Pr's and Tb's, can really lie inside a wide gap, and make the real one narrower still."], "caution": "The crystal's structure or ground state is in some doubt; see the notes after the results.", "structure": {"cell": {"a": 10.598}, "sites": [["Dy", "8a", 0, 0, 0], ["Dy", "24d", 0.2825, 0, 0.25], ["O", "48e", 0.0986, 0.141, 0.6295]], "relaxed_in": "r²SCAN", "starting_structure": "a calculated one from the Materials Project"}, "values": {"host_band_gap_eV": 5.48, "stable_charges": [1, -1], "transition_levels": [{"charges": "+1/-1", "above_valence_band_eV": 3.56, "below_conduction_band_eV": 1.92}], "formation_energy_with_fermi_level_at_valence_band_top_eV": {"+1": -1.38, "0": 2.82, "-1": 5.75}, "formation_energy_with_fermi_level_in_mid_gap_eV": 1.36, "growth_for_these_energies": {"favours_the_defect": "most", "chemical_potentials_from_elements_at_0_K_eV": {"Ge": 0.0, "Dy": -5.14}, "in_equilibrium_with": ["elemental Ge", "solid Dy₄GeO₈ (structure by analogy)"]}}, "ground_state": {"method": "r²SCAN", "program": "our DFT code", "energy_above_hull_meV_per_atom": 0, "magnetic_order_without_4f_moments": "none"}, "notes_on_the_results": {"notes": ["Charges from +1 to −1 were calculated, in a supercell of 80 atoms whose images lie 10.6 Å apart. There, at one mean-value k-point, away from Γ, VASP relaxed 24 defect structures with PBEsol, and then, with r²SCAN, the best at each charge that the defect held. A relaxation stops, often at its first step in the second functional, once it is predicted to gain under 4 meV more in the first or 8 meV in the second, and that gain is counted. One that runs out of steps may have up to 50 meV left. The size correction (after Kumagai and Oba) uses a static permittivity of 12.8. Each of two sites of Dy had its own search through the charges. The numbers here are for the site Dy1, on which the defect costs least in r²SCAN, to within 0.05 eV, at a charge of −1.", "The formation energies and levels are from single points in our DFT code with r²SCAN, at the same k-point, on the structures that VASP relaxed: the perfect cell's and the defect's at charges of +1, 0 and −1. The elements' energies are our DFT code's too, as the chemical potentials are. The structures, the spins, the orbitals that decide which states count and the changes in the larger supercell are VASP's. So are r²SCAN's own gap and band edges above. Any other structure's energy is VASP's, plus the two codes' difference at the nearest of those charges. Our DFT code holds the 4f electrons of Dy in the core too, with an f projector that was set by agreement with VASP.", "With r²SCAN, VASP also relaxed the states that are stable or nearly so in a larger supercell, of 160 atoms whose images lie 15.0 Å apart, and corrected them likewise. That changed their energies by −0.02 eV at +1, 0.00 eV at 0 and 0.00 eV at −1. The results include those changes, while the structures and any other state's energy are the first cell's. Counting from the valence-band top, the first cell alone gave (+1/−1) at 3.56 eV.", "The level (+1/−1) takes more than one electron at once (negative U), and there the charge 0 lies 0.63 eV higher.", "At a charge of +1, it has 6 O at 1.99 Å, where Dy had 6 O at 2.28 Å. At a charge of −1, it has 3 O at 2.06 to 2.25 Å, where Dy had 6 O at 2.28 Å (of which 3 O are now 2.57 to 2.79 Å away), and lies 0.3 Å off the site.", "The levels on the other site are only for information, and are from r²SCAN's energies in the first supercell, counted from HSE06's valence-band top. On Dy2 it costs 0.01 eV less in mid-gap, and has (+1/−1) at 3.64 eV.", "O₂ is taken as no richer than at 1000 K and 1 bar, and all else is at 0 K. With the Fermi level less than 1.38 eV above the valence-band top its energy is below zero, so it would form until it had pushed the Fermi level back.", "The functionals r²SCAN, HSE06 and DD-RSH-CAM agree that this defect can turn positive (a donor level) or negative (an acceptor level), and that it is stable at a charge of +1 and −1. A level counts here however deep it is, and needn't dope the crystal. The one level that can be compared is (+1/−1): r²SCAN, HSE06 and DD-RSH-CAM put it 65%, 64% and 64% of the way up their gaps, and differ by 1% of the gap. These results aren't independent: each hybrid starts from r²SCAN's structures and spins and tries no other charge, and r²SCAN takes HSE06's band edges. The programs differ too, since r²SCAN's energies are our DFT code's and a hybrid's are VASP's, which can account for part of any disagreement. In r²SCAN, the two programs put this defect's levels up to 0.01 eV apart, or 0.3% of the gap.", "The remaining notes are on the crystal's structure and ground state.", "Only estimates put some other structures of this formula higher, so one may still be lower. They rest partly on a stored DFT result in VASP's r²SCAN+rVV10, shifted by a fit to the scale of our DFT code's r²SCAN, and partly on a structure that a learned potential relaxed, and DFT didn't."]}, "run_times": {"this_property": ["Our DFT code, r²SCAN single point (40 atoms, 3×3×3 k-mesh): 10 s on 4 vCPUs (AMD EPYC).", "Our DFT code, r²SCAN single point, 4 runs (80 atoms, 1 k-point): from 29 s to 57 s (spin-polarised) on 16 vCPUs (Intel Xeon), summing to 2.7 min.", "Our DFT code, HSE06 single point with band energies (40 atoms, 2×2×2 k-mesh, bands at 2 k-points): 2.6 min on 16 vCPUs (AMD EPYC).", "Our DFT code, r²SCAN single point with band energies (40 atoms, 32 k-points, bands at 4 k-points): 18 s on 4 vCPUs (AMD EPYC).", "Our DFT code, r²SCAN DFPT Γ-point phonons, permittivity and Born charges with their ground state (40 atoms, 3×3×3 k-mesh): 9.3 min on 16 vCPUs (AMD EPYC).", "pydefect, finite-size charge corrections, 24 runs: 2 to 3 s each on 4 vCPUs (AMD EPYC), summing to 60 s.", "Its runs, timed or not, include those on the perfect crystal, and any on an element, but not those behind its hull of competing phases."]}}